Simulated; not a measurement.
{"material": "amorphous SiO₂/largely crystalline HfO₂ with an oxide layer of 75% V and 25% Zr", "family": "dipole layers between amorphous silica and largely crystalline hafnia", "design": {"dopant": "Zr", "codopant": "V", "share": 75}, "added_cations_1e14_per_cm2": {"V": 5.44, "Zr": 1.81}, "method": "Learned potentials made this structure. NEP89 quenched the two films, and PET-MAD relaxed them, and then, with every mass set to 25 u, melted the middle of the stack at 5000 K, held it at 3200 K for 4.5 ps, cooled it to 1400 K in 9 ps and then to 100 K, and relaxed it. r²SCAN at 500 eV (PAW, Γ point, dipole correction) then relaxed it for up to 12 steps, towards 0.12 eV/Å. Atoms tagged 0 stayed where the potentials put them, and those tagged 2 moved as one body. The undoped stacks' and crystalline oxides' values were calculated beforehand in the DFT code, with the same PAW files. A threshold shift is the vacuum step of a blank, which is the same stack with a layer of HfO₂, less this stack's.", "check_against_measurements": "This method missed its check: for six elements, differences between mean shifts were 0.32 V off, where 0.25 was allowed and predicting no change gives 0.44. That supports a large change's direction, and not its size. The other quantities are unchecked. No measured shift was compared for V. No measured shift was compared for Zr.", "limits": "There is no silicon channel, gate metal or fixed charge, and the layer was put at the interface by hand. The potentials have no explicit long-range electrostatics. PET-MAD's energies favour large dipoles more than r²SCAN's do, so it probably exaggerates differences between layers. The slab's free faces can set its gap. The melt's height is fixed by an assumed volume for each oxide, which the added thickness mostly repeats.", "note": "This is one small glass. Its step scatters from glass to glass by 0.6 to 1.2 V, depending on the layer, so only the mean of many is a prediction. A state's shares are as the DFT code divides it among the atoms, and another division would give other shares.", "zero_of_the_shifts": "The blank only adds HfO₂ to HfO₂, which should shift nothing, yet its vacuum step lies 0.26 ± 0.05 V from that of the stack with no layer, for an unknown cause. So the zero of these shifts is unsure by about that much, and those from the blank were mostly more negative than the measured ones. This layer's mean shift is negative from the blank and positive from the stack with no layer, so the calculation doesn't show which way it moves a threshold.", "threshold_shift_of_all_cells_V": {"mean": -0.141, "standard_error": 0.065, "cells": 125, "mean_from_the_stack_with_no_layer": 0.126}, "r2SCAN": {"vacuum_step_hafnia_less_silica_eV": -1.209, "slab_gap_eV": 2.292, "highest_filled_state_shares": {"O": 0.94, "Si": 0.0, "Hf": 0.06, "V": 0.0, "Zr": 0.0}, "lowest_empty_state_shares": {"O": 0.27, "Si": 0.02, "Hf": 0.0, "V": 0.7, "Zr": 0.01}, "threshold_shift_V": 0.106, "largest_force_left_eV_per_angstrom": 0.111, "dopants": {"V": {"effective_coordination_number": 3.87, "oxygen_bond_angstrom": 1.729, "share_of_its_oxygens_on_Si": 0.16, "share_of_its_oxygens_on_Hf": 0.64}, "Zr": {"effective_coordination_number": 5.02, "oxygen_bond_angstrom": 2.043, "share_of_its_oxygens_on_Si": 0.36, "share_of_its_oxygens_on_Hf": 0.18}}, "Si_O_Si_bridges": 42, "oxygens_on_one_Si": 12, "O_O_bonds": 0}, "structure_from_the_learned_potentials": {"cell_angstrom": [10.5, 10.5, 30.0], "elements": "O Si O Si O O Si Si O Si O Si O O O O Si O O O O Si Si O O O Si O O O O O Si O O O O Si O O O O Si O O Si Si Si O O O Si O O Si O O O O O O Si Si O O O O O Si Si Si Si O O O O O Hf O Hf O Hf O O O O Hf O O O Hf O O O Hf Hf O O O O O Hf O O O Hf O O O O O Hf Hf Hf Hf Hf Hf O O Hf O O O O Hf Hf O Hf O O Hf O Hf O O O O Hf Hf Hf O O O O V O V O O O O O Zr V V O O Zr O O V O V O O O O O O O O", "tags": "110001111000001110101000011001101010100010010100000011001001111111111100121211121111221212211211111221221222122112122122212212122222111122121211111111111111111111111111111", "positions_angstrom": [[2.934, 0.641, 13.156], [7.686, 3.764, 10.839], [5.775, 4.204, 5.669], [0.482, 7.724, 6.312], [7.397, 4.171, 7.679], [2.978, 3.645, 10.01], [5.54, 10.432, 10.993], [2.713, 7.761, 12.814], [8.315, 5.107, 14.669], [7.151, 4.893, 6.232], [1.87, 5.605, 8.548], [2.647, 4.184, 8.558], [4.549, 8.046, 6.57], [10.038, 4.964, 7.544], [7.179, 2.644, 9.784], [6.783, 7.747, 13.554], [6.419, 6.533, 9.94], [0.224, 9.252, 5.768], [7.586, 7.667, 9.83], [6.677, 8.81, 7.683], [4.901, 1.465, 11.089], [1.114, 0.074, 6.221], [10.056, 5.0, 5.913], [2.691, 8.866, 8.474], [0.391, 0.531, 7.589], [1.237, 4.776, 11.568], [2.141, 3.492, 11.361], [0.072, 7.45, 7.888], [1.223, 1.496, 5.44], [10.182, 6.128, 10.046], [0.402, 10.495, 12.26], [8.544, 4.627, 5.408], [2.845, 9.181, 10.054], [0.797, 4.043, 5.432], [0.816, 0.545, 14.774], [3.434, 2.932, 5.724], [6.843, 10.18, 10.048], [5.918, 7.465, 7.201], [4.088, 4.281, 7.823], [10.306, 6.548, 5.43], [4.298, 7.935, 13.204], [8.363, 1.619, 7.774], [0.286, 5.98, 8.568], [1.196, 2.225, 11.331], [2.669, 10.062, 6.274], [9.826, 5.513, 14.317], [9.507, 0.617, 8.396], [7.537, 9.067, 9.029], [5.611, 6.534, 8.494], [2.092, 7.518, 6.26], [8.942, 9.605, 8.501], [4.738, 3.371, 6.626], [7.152, 3.443, 12.316], [9.92, 1.017, 9.92], [7.131, 2.637, 8.164], [1.788, 3.089, 7.686], [7.13, 5.148, 10.252], [5.706, 2.26, 7.397], [6.842, 6.506, 6.264], [8.999, 0.936, 16.832], [4.4, 9.521, 10.305], [0.69, 0.779, 10.879], [5.561, 6.906, 12.89], [5.517, 6.823, 11.256], [3.296, 3.29, 12.484], [2.464, 8.062, 11.206], [5.681, 10.193, 12.592], [1.911, 10.488, 10.188], [1.469, 10.407, 13.485], [10.205, 5.228, 11.391], [1.808, 2.898, 6.048], [3.081, 8.616, 6.908], [4.498, 3.015, 17.679], [1.96, 8.952, 24.588], [8.947, 2.673, 20.855], [5.46, 8.95, 24.584], [5.488, 5.446, 20.853], [0.074, 6.83, 20.447], [3.776, 7.816, 18.607], [3.711, 2.552, 24.15], [1.887, 5.39, 20.934], [3.773, 1.325, 20.511], [1.978, 0.081, 20.893], [5.451, 5.475, 13.62], [3.713, 4.022, 22.759], [7.212, 4.021, 22.768], [1.706, 4.208, 19.232], [1.969, 6.509, 24.532], [6.508, 8.102, 18.686], [0.21, 4.025, 22.771], [7.21, 2.548, 24.154], [2.015, 4.278, 17.153], [7.276, 5.397, 18.982], [8.96, 6.508, 24.539], [3.704, 6.636, 20.457], [0.129, 1.348, 20.397], [5.518, 0.133, 21.005], [6.766, 0.038, 18.993], [0.681, 7.673, 18.323], [1.964, 3.701, 24.58], [7.214, 1.296, 22.568], [6.114, 9.408, 14.368], [3.719, 6.55, 22.573], [0.203, 1.299, 22.573], [2.206, 1.606, 16.874], [5.463, 5.139, 23.056], [0.208, 9.27, 22.774], [7.213, 6.548, 22.577], [7.284, 2.61, 15.477], [3.709, 9.27, 22.767], [8.958, 3.699, 24.588], [8.902, 4.046, 19.432], [2.051, 5.252, 15.009], [3.712, 7.801, 24.16], [2.125, 9.303, 19.11], [0.21, 7.804, 24.167], [8.96, 5.14, 23.063], [1.953, 7.883, 20.523], [5.462, 1.256, 24.52], [7.21, 7.8, 24.164], [3.709, 1.295, 22.568], [7.283, 2.872, 18.914], [7.212, 9.268, 22.769], [5.462, 6.506, 24.533], [7.265, 1.42, 20.436], [0.209, 2.552, 24.158], [5.097, 5.872, 17.036], [5.461, 10.384, 23.051], [0.212, 6.551, 22.582], [8.958, 8.951, 24.592], [1.959, 10.387, 23.056], [5.458, 3.698, 24.58], [7.196, 6.888, 20.383], [0.196, 6.515, 15.378], [7.872, 10.479, 14.383], [8.928, 5.403, 20.986], [1.959, 1.26, 24.524], [8.959, 10.388, 23.057], [5.584, 4.178, 19.085], [1.963, 5.141, 23.058], [3.932, 10.326, 19.068], [8.956, 1.257, 24.531], [8.964, 0.225, 20.871], [0.029, 5.356, 19.047], [7.608, 0.957, 15.772], [1.936, 9.304, 16.918], [3.121, 3.007, 16.682], [5.253, 2.203, 13.828], [9.291, 3.932, 11.03], [6.167, 0.171, 16.149], [3.347, 3.651, 15.115], [2.368, 6.296, 13.372], [0.43, 0.417, 16.71], [0.814, 7.928, 16.649], [4.181, 1.796, 12.676], [4.997, 8.332, 15.88], [5.381, 8.06, 20.769], [6.732, 4.008, 14.111], [3.638, 5.053, 19.18], [1.864, 8.842, 13.685], [4.231, 7.241, 16.921], [10.072, 8.948, 16.286], [5.606, 9.351, 19.389], [0.562, 0.087, 18.793], [0.049, 2.836, 18.92], [8.933, 7.867, 20.332], [2.194, 2.555, 20.247], [0.418, 4.3, 14.405], [2.612, 6.844, 16.225], [9.78, 6.022, 12.739], [5.283, 2.658, 20.407]]}, "structure_after_r2SCAN": {"cell_angstrom": [10.5, 10.5, 30.0], "elements": "O Si O Si O O Si Si O Si O Si O O O O Si O O O O Si Si O O O Si O O O O O Si O O O O Si O O O O Si O O Si Si Si O O O Si O O Si O O O O O O Si Si O O O O O Si Si Si Si O O O O O Hf O Hf O Hf O O O O Hf O O O Hf O O O Hf Hf O O O O O Hf O O O Hf O O O O O Hf Hf Hf Hf Hf Hf O O Hf O O O O Hf Hf O Hf O O Hf O Hf O O O O Hf Hf Hf O O O O V O V O O O O O Zr V V O O Zr O O V O V O O O O O O O O", "tags": "110001111000001110101000011001101010100010010100000011001001111111111100121211121111221212211211111221221222122112122122212212122222111122121211111111111111111111111111111", "positions_angstrom": [[2.845, 0.608, 13.128], [7.634, 3.741, 10.845], [5.775, 4.204, 5.669], [0.482, 7.724, 6.312], [7.397, 4.171, 7.679], [2.935, 3.617, 10.005], [5.508, 10.409, 10.966], [2.636, 7.735, 12.789], [8.168, 5.07, 14.627], [7.151, 4.893, 6.232], [1.87, 5.605, 8.548], [2.647, 4.184, 8.558], [4.549, 8.046, 6.57], [10.038, 4.964, 7.544], [7.138, 2.634, 9.778], [6.7, 7.726, 13.578], [6.418, 6.535, 9.935], [0.224, 9.252, 5.768], [7.592, 7.659, 9.818], [6.677, 8.81, 7.683], [4.856, 1.437, 11.051], [1.114, 0.074, 6.221], [10.056, 5.0, 5.913], [2.691, 8.866, 8.474], [0.391, 0.531, 7.589], [1.173, 4.74, 11.56], [2.089, 3.468, 11.348], [0.072, 7.45, 7.888], [1.223, 1.496, 5.44], [10.147, 6.098, 10.028], [0.357, 10.418, 12.2], [8.544, 4.627, 5.408], [2.831, 9.182, 10.044], [0.797, 4.043, 5.432], [0.667, 0.506, 14.705], [3.434, 2.932, 5.724], [6.833, 10.171, 10.05], [5.918, 7.465, 7.201], [4.088, 4.281, 7.823], [10.306, 6.548, 5.43], [4.224, 7.913, 13.172], [8.363, 1.619, 7.774], [0.286, 5.98, 8.568], [1.156, 2.194, 11.363], [2.669, 10.062, 6.274], [9.671, 5.462, 14.24], [9.507, 0.617, 8.396], [7.537, 9.067, 9.029], [5.611, 6.534, 8.494], [2.092, 7.518, 6.26], [8.942, 9.605, 8.501], [4.738, 3.371, 6.626], [7.092, 3.394, 12.314], [9.912, 1.02, 9.911], [7.131, 2.637, 8.164], [1.788, 3.089, 7.686], [7.099, 5.142, 10.28], [5.706, 2.26, 7.397], [6.842, 6.506, 6.264], [8.766, 0.865, 16.794], [4.393, 9.48, 10.274], [0.675, 0.755, 10.863], [5.499, 6.898, 12.862], [5.504, 6.857, 11.233], [3.272, 3.254, 12.44], [2.41, 8.072, 11.188], [5.583, 10.171, 12.565], [1.925, 10.512, 10.172], [1.387, 10.36, 13.454], [10.14, 5.184, 11.358], [1.808, 2.898, 6.048], [3.081, 8.616, 6.908], [4.293, 2.898, 17.519], [1.695, 8.814, 24.433], [8.699, 2.539, 20.687], [5.195, 8.812, 24.429], [5.233, 5.309, 20.704], [-0.188, 6.683, 20.296], [3.519, 7.678, 18.502], [3.446, 2.414, 23.995], [1.623, 5.243, 20.775], [3.516, 1.187, 20.363], [1.733, -0.059, 20.739], [5.346, 5.45, 13.545], [3.448, 3.884, 22.604], [6.947, 3.883, 22.613], [1.452, 4.068, 19.08], [1.704, 6.371, 24.378], [6.201, 7.941, 18.523], [-0.055, 3.887, 22.617], [6.945, 2.41, 24.0], [1.823, 4.177, 17.015], [7.012, 5.257, 18.824], [8.695, 6.37, 24.385], [3.441, 6.491, 20.315], [-0.135, 1.213, 20.247], [5.257, -0.014, 20.847], [6.533, -0.125, 18.858], [0.434, 7.565, 18.168], [1.699, 3.563, 24.425], [6.949, 1.158, 22.414], [5.938, 9.363, 14.352], [3.454, 6.412, 22.419], [-0.062, 1.161, 22.419], [1.978, 1.507, 16.842], [5.198, 5.001, 22.901], [-0.057, 9.132, 22.62], [6.948, 6.41, 22.423], [7.072, 2.616, 15.516], [3.444, 9.132, 22.613], [8.693, 3.561, 24.433], [8.651, 3.906, 19.262], [1.894, 5.178, 14.926], [3.447, 7.663, 24.006], [1.871, 9.168, 18.994], [-0.055, 7.666, 24.013], [8.695, 5.002, 22.909], [1.685, 7.738, 20.388], [5.196, 1.118, 24.365], [6.945, 7.662, 24.009], [3.444, 1.157, 22.414], [7.024, 2.72, 18.774], [6.947, 9.13, 22.615], [5.197, 6.368, 24.379], [7.011, 1.28, 20.286], [-0.056, 2.414, 24.003], [4.866, 5.76, 16.855], [5.196, 10.246, 22.896], [-0.053, 6.413, 22.428], [8.693, 8.813, 24.437], [1.694, 10.249, 22.902], [5.193, 3.56, 24.426], [6.94, 6.744, 20.232], [0.036, 6.462, 15.284], [7.664, 10.512, 14.351], [8.668, 5.258, 20.824], [1.694, 1.122, 24.37], [8.694, 10.25, 22.903], [5.334, 4.036, 18.96], [1.698, 5.003, 22.903], [3.689, 10.183, 18.914], [8.691, 1.119, 24.376], [8.707, 0.087, 20.716], [-0.218, 5.222, 18.878], [7.379, 0.944, 15.755], [1.726, 9.229, 16.803], [2.908, 2.882, 16.545], [5.162, 2.137, 13.81], [9.244, 3.879, 11.002], [5.954, 0.11, 16.111], [3.125, 3.531, 14.979], [2.279, 6.263, 13.319], [0.199, 0.337, 16.62], [0.603, 7.87, 16.511], [4.113, 1.741, 12.636], [4.79, 8.282, 15.817], [5.14, 7.933, 20.639], [6.59, 3.969, 14.089], [3.391, 4.92, 19.037], [1.794, 8.803, 13.682], [4.031, 7.153, 16.823], [9.854, 8.892, 16.135], [5.347, 9.215, 19.254], [0.302, -0.065, 18.67], [-0.191, 2.692, 18.761], [8.67, 7.715, 20.156], [1.951, 2.419, 20.092], [0.257, 4.246, 14.31], [2.42, 6.785, 16.124], [9.644, 5.984, 12.675], [5.022, 2.513, 20.263]]}, "run_times": ["melt and quench of 2 cells with the learned potential PET-MAD, 64 runs (171 atoms): 2,370 to 6,006 s each on 4 vCPUs (AMD EPYC, Intel Xeon).", "r²SCAN relaxation, 128 runs (171 atoms): 114 to 1,258 s each on 16 vCPUs (AMD EPYC, Intel Xeon).", "HSE06 single point, 3 runs (171 atoms): 1,173 to 1,382 s each on 16 vCPUs (Intel Xeon)."]}